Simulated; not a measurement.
{"formula": "YZr2As3", "space_group": "Immm", "property": "Bader charges", "method": {"name": "r²SCAN, with Bader's analysis of the density", "program": "our DFT code", "known_error": "In our tests on over 100 crystals, our DFT code's and VASP's mean charges of an element differed by 0.01 e in the median, and by about 0.3 e at most, in perchlorates, where our DFT code's match a calculation with all the electrons."}, "notes": ["Sites are numbered by element in the order of the structure's list, and are given only where an element's atoms differ by 0.05 e or more.", "A Bader charge is not an oxidation state: in a salt it's usually smaller, and in an alloy it also counts how the atoms share the space.", "Our own script averages the atoms' charges, and gives any maximum of the density on a bond between two like atoms of a non-metal or metalloid to those atoms.", "Electrons between the atoms, as in an electride, count as an atom's unless the density has a maximum there."], "structure": {"cell": {"a": 3.936, "b": 5.572, "c": 11.789}, "sites": [["Y", "2a", 0, 0, 0], ["Zr", "4i", 0, 0, 0.3378], ["As", "2d", 0.5, 0, 0.5], ["As", "4j", 0.5, 0, 0.174]], "relaxed_in": "r²SCAN", "starting_structure": "a calculated one from the Alexandria database"}, "values": {"mean_charges_e": {"Y": 1.73, "Zr": 1.71, "As": -1.72}, "charges_of_unlike_sites_e": {"As1": -1.75, "As2": -1.7}, "mean_basin_volumes_Å3": {"Y": 14.8, "Zr": 14.9, "As": 28.2}}, "ground_state": {"method": "r²SCAN", "program": "our DFT code", "energy_above_hull_meV_per_atom": 52, "magnetic_order": "none"}, "run_times": {"this_property": ["Our DFT code, r²SCAN single point with Bader charges (6 atoms, 648 k-points): 17 s on 4 vCPUs (AMD EPYC)."]}}